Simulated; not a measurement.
{"formula": "V5W(PO4)6", "space_group": "P1", "property": "relaxed structure and formation energy", "method": {"name": "r²SCAN+U (U = 1 eV on V and 3 eV on W)", "program": "dft", "known_error": "On oxides and halides with a U in our tests, it missed measured formation enthalpies by 0.03 eV per atom and volumes by 1% on average. Its competing phases and elements may have used any of our builds. Put on one zero, their energies agreed within 0.13 meV per atom in nine of ten, but about one magnetic run in fifty ended in another state."}, "notes": ["A learned potential took the relaxation's first steps, and DFT finished it. No distortion of lower symmetry was looked for, except any that an order of spins or orbitals brings, so the crystal may be unstable against one.", "The values with spin–orbit coupling rest on a further run, with no atom moved and the spins started along c. All the others leave it out.", "The hull is built from a list of measured and predicted phases of these elements, in the same method. Most of those were relaxed by a learned potential and then loosely by DFT, which in a few left the potential's cell as it was.", "The energies of the metals with a U, and of O₂, F₂ and Cl₂, each have a shift that is fitted to measured formation enthalpies.", "A label such as V1 counts that element's sites, in the structure's order.", "The formation energy is relative to V's fitted energy, W's fitted energy, black P (measured enthalpies usually start from red P or else from white P, which lies higher) and O₂'s fitted energy.", "The formation energy isn't corrected for spin–orbit coupling.", "The gap in r²SCAN+U may be too narrow, but a U on Mo or W can also open a gap in a crystal that is really a metal.", "The magnetic orders were compared without spin–orbit coupling, which is strong on W, and can change which is lowest.", "r²SCAN+U can choose the wrong magnetic order, or give one to a crystal that really has none.", "With a U, an order of the d orbitals can distort a crystal far more than it really does."], "caution": "Some of these results are doubtful; see the notes after them.", "values": {"formation_energy_eV_per_atom": -2.477, "energy_above_hull_meV_per_atom": 33, "band_gap_eV": 0.86, "gap_is_direct": false, "least_direct_gap_eV": 0.87, "density_g_per_cm3": 3.78, "volume_Å3_per_atom": 12.31, "magnetic_order": "ferrimagnetic", "kind_of_order_is_decided_in_this_method": false, "net_moment_μB_per_formula_unit": 1.0, "band_gap_with_spin_orbit_eV": 0.7, "dimensions_of_bonding": 3, "is_polar": true, "nearest_neighbours_Å": {"P–O": 1.49, "W–O": 1.92, "V–O": 1.93}, "neighbours": {"V1": "6 O at 2.16 to 2.20 Å", "V2, V4 and V5": "6 O at 1.93 to 2.08 Å [VO₆ octahedron, angles 80 to 97°]", "V3": "6 O at 2.16 to 2.26 Å", "W": "6 O (3 at 1.92 and 3 at 2.01 Å) [WO₆ octahedron, angles 81 to 98°]", "P1, P2, P3, P4, P5 and P6": "4 O at 1.49 to 1.60 Å", "O1, O2, O6, O10, O13, O17, O18, O21 and O22": "1 P at 1.49 to 1.51 Å and 1 V at 1.93 to 1.99 Å (P–O–V 151 to 157°)", "O3, O4, O8, O11, O15, O19, O20, O23 and O24": "1 P at 1.53 to 1.54 Å and 2 V at 2.01 to 2.20 Å", "O5, O9 and O14": "1 P at 1.57 Å and 1 W at 1.92 Å (P–O–W 153 to 154°)", "O7, O12 and O16": "1 P at 1.60 Å, 1 W at 2.01 Å and 1 V at 2.23 to 2.26 Å"}, "shortest_distances_of_other_pairs_Å": {"V–V": 2.9, "V–W": 2.97}, "lowest_mixture_of_other_formulas": [{"formula": "VPO4", "space_group": "Cmcm", "share_of_atoms": 0.833, "formation_energy_eV_per_atom": -2.574, "structure_is_from": "the Materials Project"}, {"formula": "W2(PO4)3", "space_group": "R-3", "share_of_atoms": 0.157, "formation_energy_eV_per_atom": -2.326, "structure_is_from": "the Materials Project"}, {"formula": "W", "share_of_atoms": 0.009}], "energy_above_that_mixture_meV_per_atom": 33}, "structure": {"cell": {"a": 8.468, "b": 8.515, "c": 8.528, "alpha": 60.6, "beta": 60.99, "gamma": 60.96}, "sites": [["V", "1a", 0, 0, 0], ["V", "1a", 0.1418, 0.1378, 0.1407], ["V", "1a", 0.4996, 0.4989, 0.5005], ["V", "1a", 0.642, 0.6394, 0.6393], ["V", "1a", 0.8561, 0.8594, 0.8592], ["W", "1a", 0.3556, 0.3561, 0.3567], ["P", "1a", 0.0359, 0.7519, 0.4583], ["P", "1a", 0.2461, 0.5427, 0.9528], ["P", "1a", 0.4569, 0.0347, 0.7528], ["P", "1a", 0.5433, 0.953, 0.2478], ["P", "1a", 0.7533, 0.4577, 0.0356], ["P", "1a", 0.9516, 0.2452, 0.5432], ["O", "1a", 0.0006, 0.1787, 0.3879], ["O", "1a", 0.0078, 0.8039, 0.6162], ["O", "1a", 0.0569, 0.9088, 0.2609], ["O", "1a", 0.0891, 0.7371, 0.9464], ["O", "1a", 0.1122, 0.3174, 0.5007], ["O", "1a", 0.1803, 0.3852, 0.0006], ["O", "1a", 0.2378, 0.5872, 0.4343], ["O", "1a", 0.26, 0.0574, 0.9071], ["O", "1a", 0.3187, 0.4987, 0.1127], ["O", "1a", 0.3871, 0.9992, 0.1797], ["O", "1a", 0.4081, 0.5561, 0.7609], ["O", "1a", 0.4371, 0.2369, 0.5866], ["O", "1a", 0.497, 0.8853, 0.6817], ["O", "1a", 0.4979, 0.1127, 0.3195], ["O", "1a", 0.5552, 0.76, 0.41], ["O", "1a", 0.588, 0.4353, 0.2365], ["O", "1a", 0.614, 0.0071, 0.8105], ["O", "1a", 0.6828, 0.4962, 0.8845], ["O", "1a", 0.7377, 0.9468, 0.0925], ["O", "1a", 0.7587, 0.4055, 0.5577], ["O", "1a", 0.8078, 0.6157, 0.0086], ["O", "1a", 0.8859, 0.6797, 0.4943], ["O", "1a", 0.9096, 0.2611, 0.0572], ["O", "1a", 0.9454, 0.088, 0.739]], "relaxed_in": "r²SCAN+U (U = 1 eV on V and 3 eV on W)", "before_relaxation": {"source": "a calculated one from the Alexandria database", "space_group": "R3", "cell": {"a": 8.703, "c": 21.221}, "sites": [["V", "3a", 0, 0, 0], ["V", "3a", 0, 0, 0.1406], ["V", "3a", 0, 0, 0.3548], ["V", "3a", 0, 0, 0.4984], ["V", "3a", 0, 0, 0.6401], ["W", "3a", 0, 0, 0.8533], ["P", "9b", 0.0034, 0.7109, 0.2469], ["P", "9b", 0.0375, 0.3695, 0.4124], ["O", "9b", 0.0069, 0.1985, 0.8075], ["O", "9b", 0.0155, 0.8344, 0.9178], ["O", "9b", 0.0207, 0.1856, 0.4224], ["O", "9b", 0.1382, 0.6716, 0.9739], ["O", "9b", 0.1392, 0.6707, 0.8538], ["O", "9b", 0.1431, 0.4683, 0.3552], ["O", "9b", 0.164, 0.6804, 0.2413], ["O", "9b", 0.1657, 0.4823, 0.741]]}}, "notes_on_the_results": {"notes": ["The crystal's structure is within 0.1 Å of space group R3.", "The crystal's relaxation began in space group R3 with 36 atoms in the primitive cell, and didn't keep that symmetry.", "Through its 6 O, V1 shares faces with 2 V, and corners with 6 P. Through their 6 O, V2, V4 and V5 each share a face with 1 V, and corners with 6 P. Through its 6 O, V3 shares faces with 1 V and 1 W, and corners with 6 P. Through its 6 O, W shares a face with 1 V, and corners with 6 P. Through its 4 O, each P shares corners with 5 V and 1 W.", "No other structure of this formula was found to lie lower.", "The lowest calculated mixture of competing phases rests on the fitted energy of W, with which that metal's compounds are usually off by 0.1 eV for each of its atoms, and seldom by over 0.3. Alloys and other metal-rich compounds of W are left out in r²SCAN+U, and one of them might lower the mixture.", "The magnetic order is undecided, since the lowest states are too close to rank with confidence.", "Occupations of the d shells' natural orbitals, out of 1 for each spin, with U = 1 eV on V and 3 eV on W: V3, majority 0.99 × 2, 0.95, 0.12 × 2 and minority 0.10 × 2, 0.04, 0.02 × 2; V4, majority 0.98 × 2, 0.23, 0.21, 0.13 and minority 0.20, 0.19, 0.10, 0.08, 0.07; V5, majority 0.99 × 2, 0.23, 0.20, 0.13 and minority 0.20, 0.18, 0.10, 0.07 × 2; V1, majority 0.99 × 2, 0.96, 0.12 × 2 and minority 0.10 × 2, 0.04, 0.03, 0.02. Other sites are left out.", "The electrons with a U may settle in several states, and this is the lowest that a search found in this cell. The orbitals with a U have less symmetry than the starting structure, and the atoms were free to follow.", "The band gap is indirect, from the zone-boundary point k = (0.5, 0.5, 0) to a point near k = (−0.07, 0.19, 0.21). Both edges of the gap belong to the minority spin. The least direct gap within one spin lies at the zone-boundary point k = (0, 0.5, 0.5). Here k is in the reciprocal axes of the conventional cell."]}, "run_times": {"relaxation_and_ground_state": ["The learned potential PET-OMat, first guess at the structure, which DFT may not use (36 atoms): 14 s on 4 vCPUs (Intel Xeon).", "r²SCAN+U single point (36 atoms, 3×3×3 k-mesh, spin-polarised): 51 s on 16 vCPUs (AMD EPYC).", "r²SCAN+U search for the lowest filling of the orbitals, 3 runs (36 atoms, spin-polarised, light settings): from 61 s (8 k-points) to 23 min (9 k-points) on 4 vCPUs (AMD EPYC), summing to 36 min.", "r²SCAN+U single point, 103 runs: from 12 s (36 atoms, 3×3×3 k-mesh, spin-polarised, light settings) to 12 min (72 atoms, 72 k-points, spin-polarised) on 16 vCPUs, summing to 2.2 h.", "r²SCAN+U relaxation, 11 runs (spin-polarised): from 1.9 min (36 atoms, 48 k-points, 5 steps) to 12 min (36 atoms, 98 k-points, 11 steps) on 16 vCPUs, summing to 50 min.", "r²SCAN+U single point with band energies, 3 runs (36 atoms, spin-polarised): from 42 s (3×3×3 k-mesh, bands at 19 k-points) to 4.6 min (144 k-points, bands at 231 k-points) on 16 vCPUs (AMD EPYC), summing to 8.4 min.", "r²SCAN+U+SOC single point with band energies, 2 runs (36 atoms, 3×3×3 k-mesh): 1.8 min (bands at 19 k-points) and 1.8 min (with a search for the band edges over many further k-points) on 16 vCPUs (AMD EPYC).", "Together these used 54 vCPU-hours."]}}